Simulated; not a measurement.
{"formula": "La2PdPt4Sn3", "space_group": "P-4m2", "property": "plasma frequency and Fermi velocity", "method": {"name": "r²SCAN", "program": "The DFT code and BoltzTraP2 26.3.1", "known_error": "In our tests on 28 metals, its plasma frequencies missed the measured ones by 13% in the median and were mostly too high, most of all in the magnets Fe and FeSn, at 1.7 and 2.6 times the measured."}, "notes": ["BoltzTraP2 interpolated the bands from 594 irreducible k-points. The sums over the Fermi surface are at 300 K, without spin–orbit coupling. The plasma frequency is Drude's, unscreened. All electrons are taken to have one mean free path λ, which isn't calculated. Correlations that make electrons heavier are left out."], "structure": {"cell": {"a": 4.418, "c": 11.27}, "sites": [["La", "2g", 0, 0.5, 0.2363], ["Pd", "1a", 0, 0, 0], ["Pt", "1c", 0.5, 0.5, 0.5], ["Pt", "1d", 0, 0, 0.5], ["Pt", "2g", 0, 0.5, 0.8587], ["Sn", "1b", 0.5, 0.5, 0], ["Sn", "2g", 0, 0.5, 0.629]], "relaxed_in": "r²SCAN", "starting_structure": "a calculated one from the Alexandria database"}, "values": {"plasma_frequency_eV": 4.21, "rms_fermi_velocity_1e5_m_per_s": 5.0, "resistivity_times_mean_free_path_1e-16_ohm_m2": 14.9, "lowest_plasma_frequency_eV": 2.55, "highest_plasma_frequency_eV": 4.83, "resistivity_times_mean_free_path_along_best_axis_1e-16_ohm_m2": 11.2, "resistivity_times_mean_free_path_along_worst_axis_1e-16_ohm_m2": 45.1}, "ground_state": {"method": "r²SCAN", "program": "dft", "energy_above_hull_meV_per_atom": 68, "magnetic_order": "none"}, "notes_on_the_results": {"notes": ["The plasma frequency is 4.83 eV in the ab plane and 2.55 along c, with a root mean square of 4.21. On their own k-mesh, these sums have 0.60 states per eV and atom at the Fermi level.", "The resistivity times λ is 11.2 × 10⁻¹⁶ Ω m² in the ab plane and 45.1 along c, with a harmonic mean of 14.9."]}, "run_times": {"this_property": ["r²SCAN single point with band energies (10 atoms, 196 k-points, bands at 45 k-points): 24 s on 4 vCPUs (AMD EPYC).", "r²SCAN single point with band energies, 6 runs (10 atoms, 196 k-points): from 14 s (bands at 105 k-points) to 59 s (bands at 320 k-points) on 16 vCPUs, summing to 3.5 min.", "BoltzTraP2, band interpolation and Boltzmann transport, 4 runs (10 atoms, 7 bands): from 3 s (45 irreducible k-points) to 6 s (594 irreducible k-points) on 4 vCPUs (Intel Xeon), summing to 16 s.", "Together these used 58 vCPU-minutes."]}}